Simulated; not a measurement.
{"formula": "Rh5Pt6Cu", "space_group": "Immm", "property": "relaxed structure and formation energy", "method": {"name": "r²SCAN", "program": "dft", "known_error": "On alloys and other crystals with few anions or none in our tests, it missed measured formation enthalpies by 0.05 eV per atom and volumes by 1.5% on average. Its competing phases and elements may have used any of our builds. Put on one zero, their energies agreed within 0.13 meV per atom in nine of ten, but about one magnetic run in fifty ended in another state."}, "notes": ["A learned potential took the relaxation's first steps, and DFT finished it. No distortion of lower symmetry was looked for, except any that an order of spins or orbitals brings, so the crystal may be unstable against one.", "The values with spin–orbit coupling rest on a further run, with no atom moved and the spins started along c. All the others leave it out.", "The hull is built from a list of measured and predicted phases of these elements, in the same method. Most of those were relaxed by a learned potential and then loosely by DFT, which in a few left the potential's cell as it was.", "In our tests the cohesive energies of 22 transition metals missed by 0.4 eV per atom on average, and a compound carries its elements' errors in proportion.", "The states at the Fermi level are averaged over about 0.1 eV.", "A label such as Rh1 counts that element's sites, in the structure's order.", "The formation energy is relative to fcc Rh, fcc Pt and fcc Cu.", "Our list of phases has no other structure of this formula, so none was compared.", "The magnetic orders were compared without spin–orbit coupling, which is strong on Rh, and can change which is lowest.", "r²SCAN can give a metal moments that are too large, or that the real one lacks, and can choose the wrong order."], "structure": {"cell": {"a": 3.861, "b": 7.744, "c": 11.566}, "sites": [["Rh", "2a", 0, 0, 0], ["Rh", "4i", 0, 0, 0.3328], ["Rh", "4j", 0.5, 0, 0.166], ["Pt", "4h", 0, 0.2462, 0.5], ["Pt", "8l", 0, 0.2524, 0.1657], ["Cu", "2d", 0.5, 0, 0.5]], "relaxed_in": "r²SCAN", "before_relaxation": {"source": "a calculated one from the Alexandria database", "space_group": "Immm", "cell": {"a": 3.901, "b": 7.805, "c": 11.681}, "sites": [["Rh", "2a", 0, 0, 0], ["Rh", "4i", 0, 0, 0.3336], ["Rh", "4j", 0.5, 0, 0.1658], ["Pt", "4h", 0, 0.247, 0.5], ["Pt", "8l", 0, 0.2528, 0.166], ["Cu", "2d", 0.5, 0, 0.5]]}}, "values": {"formation_energy_eV_per_atom": -0.041, "energy_above_hull_meV_per_atom": 23, "cohesive_energy_eV_per_atom": 5.47, "band_gap_eV": 0.0, "states_at_fermi_level_per_eV_per_atom": 1.33, "unenhanced_sommerfeld_coefficient_mJ_per_K2_per_mol_of_atoms": 3.13, "density_g_per_cm3": 16.79, "volume_Å3_per_atom": 14.41, "magnetic_order": "ferromagnetic", "kind_of_order_is_decided_in_this_method": true, "net_moment_μB_per_formula_unit": 4.76, "formation_energy_with_spin_orbit_eV_per_atom": -0.046, "band_gap_with_spin_orbit_eV": 0.0, "states_at_fermi_level_with_spin_orbit_per_eV_per_atom": 1.4, "dimensions_of_bonding": 3, "is_polar": false, "nearest_neighbours_Å": {"Pt–Cu": 2.71, "Rh–Pt": 2.72, "Rh–Rh": 2.72}, "neighbours": {"Rh1": "4 Rh at 2.72 Å and 8 Pt (4 at 2.74 and 4 at 2.75 Å) [cuboctahedron]", "Rh2": "8 Pt (6 at 2.72 and 2 at 2.75 Å), 2 Rh at 2.73 Å and 2 Cu at 2.73 Å [cuboctahedron]", "Rh3": "4 Rh (2 at 2.72 and 2 at 2.73 Å) and 8 Pt (2 at 2.73 and 6 at 2.75 Å) [cuboctahedron]", "Pt1": "2 Cu at 2.71 Å, 6 Rh (2 at 2.72 and 4 at 2.75 Å) and 4 Pt at 2.72 Å [cuboctahedron]", "Pt2": "1 Cu at 2.71 Å, 4 Pt (2 at 2.72 and 2 at 2.74 Å) and 7 Rh at 2.72 to 2.75 Å [cuboctahedron]", "Cu": "8 Pt at 2.71 Å and 4 Rh at 2.73 Å [cuboctahedron]"}, "shortest_distances_of_other_pairs_Å": {"Cu–Cu": 3.86}, "lowest_mixture_of_other_formulas": [{"formula": "Pt3Cu", "space_group": "Cmmm", "share_of_atoms": 0.333, "formation_energy_eV_per_atom": -0.141, "structure_is_from": "Alexandria"}, {"formula": "RhPt", "space_group": "I4_1/amd", "share_of_atoms": 0.333, "formation_energy_eV_per_atom": -0.029, "structure_is_from": "Alexandria"}, {"formula": "Rh3Pt", "space_group": "I4/mmm", "share_of_atoms": 0.333, "formation_energy_eV_per_atom": -0.023, "structure_is_from": "the Materials Project"}], "energy_above_that_mixture_meV_per_atom": 23}, "run_times": {"relaxation_and_ground_state": ["The learned potential PET-MAD, first guess at the structure, which DFT may not use (12 atoms): 14 s on 4 vCPUs (AMD EPYC).", "r²SCAN single point, 2 runs (12 atoms): 22 s (288 k-points, light settings) and 29 s (48 k-points, spin-polarised) on 4 vCPUs (Intel Xeon).", "r²SCAN single point, 37 runs (spin-polarised): from 6 s (12 atoms, 288 k-points, light settings) to 1.7 min (24 atoms, 192 k-points, light settings) on 16 vCPUs, summing to 18 min.", "r²SCAN relaxation, 4 runs (spin-polarised): from 31 s (12 atoms, 288 k-points, 5 steps) to 42 s (24 atoms, 120 k-points, 5 steps) on 16 vCPUs, summing to 2.4 min.", "r²SCAN single point with band energies (12 atoms, 640 k-points, bands at 192 k-points, spin-polarised): 27 s on 16 vCPUs (AMD EPYC).", "r²SCAN single point with density of states (12 atoms, 135 k-points, 1,080-point k-mesh for the density of states, spin-polarised): 15 s on 16 vCPUs (AMD EPYC).", "r²SCAN+SOC single point with density of states (12 atoms, 135 k-points, 1,080-point k-mesh for the density of states): 48 s on 16 vCPUs (AMD EPYC).", "Together these used 5.9 vCPU-hours."]}}